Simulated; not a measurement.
{"formula": "Rb3SmDy2S6", "space_group": "C2/m", "property": "refractive index and optical absorption", "method": {"name": "r²SCAN+rVV10 by independent particles, moved to HSE06's gap, without excitons, local fields, phonons or spin–orbit coupling", "program": "our DFT code", "known_error": "We have no test with 4f electrons held in the core, and in our tests on 54 other crystals with direct gaps over 1.2 eV, it missed the refractive index measured below the gap by 3% on average."}, "notes": ["The 4f electrons of Sm and Dy are held in the core, so every transition from or to them is missing, and the real crystal can absorb light below these onsets.", "The onsets share the error of HSE06's gap. In our tests on six semiconductors with 4f electrons in the core, HSE06's gap was narrower than the measured one, mostly an edge of absorption, by 0.35 eV on average and by up to 0.6.", "Coordinates of k are in the reciprocal axes of the conventional cell.", "The remaining notes are on the crystal's structure and ground state.", "Sm and Dy are calculated as trivalent, with their 4f electrons held in the core, so those moments and levels are left out. Their PAW files are pslibrary's, regenerated with an added f projector that was set by agreement with VASP.", "Sm's empty 4f level may really lie below the conduction band, and narrow the gap.", "The gap in r²SCAN+rVV10 is usually too narrow, unless a real 4f level lies inside it."], "structure": {"cell": {"a": 7.046, "b": 12.204, "c": 7.969, "beta": 107.15}, "sites": [["Rb", "2a", 0, 0, 0], ["Rb", "4g", 0, 0.3344, 0], ["Sm", "2d", 0, 0.5, 0.5], ["Dy", "4h", 0, 0.1668, 0.5], ["S", "4i", 0.2261, 0, 0.6947], ["S", "8j", 0.2345, 0.3306, 0.6951]], "relaxed_in": "r²SCAN+rVV10", "starting_structure": "a calculated one from the Alexandria database"}, "values": {"refractive_index_at_long_wavelengths": 2.15, "electronic_permittivity": 4.64, "refractive_index_at_589_nm": 2.25, "refractive_index_at_589_nm_by_polarisation": {"perpendicular to the ab plane": 2.18, "along b": 2.29, "along a": 2.29}, "birefringence_at_long_wavelengths": 0.092, "birefringence_at_589_nm": 0.116, "abbe_number": 15, "onset_of_direct_absorption_at_1_per_μm_eV": 3.79, "onset_above_band_gap_eV": 0.62, "onset_of_direct_absorption_at_10_per_μm_eV": 3.87, "direct_absorption_at_589_nm_per_μm": 0, "efficiency_of_an_ideal_solar_cell_0.5_μm_thick_by_direct_absorption_percent": 0.3}, "ground_state": {"method": "r²SCAN+rVV10", "program": "our DFT code", "energy_above_hull_meV_per_atom": 1, "magnetic_order_without_4f_moments": "none"}, "notes_on_the_results": {"notes": ["Every transition is moved up by 0.63 eV, which makes the least direct gap 3.56 eV, as in HSE06. The band gap in HSE06 is 3.17 eV, and without phonons nothing is absorbed between the two.", "The transition across r²SCAN+rVV10's least direct gap, at a point near k = (0.5, 0.39, −0.5), is forbidden or nearly so: its Kane energy 2|p|²/m is under 0.01 eV. The first transition at that point whose mean Kane energy is 1 eV or more lies 0.29 eV higher.", "The polarisations' onsets lie close together: their spread, from where one reaches 1 per μm to where all do, is 0.01 eV.", "Up to 11 eV, the mean ε₂, smoothed by 0.1 eV, has peaks of 6.7 at 4.6 eV, 7.5 at 7.1 eV and 3.5 at 10.0 eV.", "Sunlight (AM1.5G) offers 1.1 mA/cm² above the band gap of 3.17 eV, of which a film 500 nm thick on a mirror, with no reflection at its front, absorbs 0.1 by direct transitions. With only the radiative loss of a perfect absorber with that gap, a film's efficiency would be 0.3%. With so indirect a gap a real film also absorbs with a phonon's help, as silicon does, and could be far more efficient."]}, "run_times": {"this_property": ["Our DFT code, HSE06 single point with band energies (12 atoms, 30 k-points, bands at 5 k-points): 4.9 min on 16 vCPUs (Intel Xeon).", "Our DFT code, r²SCAN+rVV10 single point with independent-particle optics (12 atoms, 60 k-points, 30-point k-mesh for the optics, 122 bands, k·p interpolation between the k-points): 3.5 min on 4 vCPUs (Intel Xeon).", "Our DFT code, r²SCAN+rVV10 single point with independent-particle optics (12 atoms, 60 k-points, 1 k-point for the optics, 41 empty bands): 74 s on 4 vCPUs (Intel Xeon).", "Together these used 98 vCPU-minutes."]}}